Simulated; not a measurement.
{"formula": "ZnIn2O4", "space_group": "Fd-3m", "property": "point defect", "of": {"defect": "Tb on In's site"}, "method": {"name": "r²SCAN supercell at one k-point, searched from several starting structures in PBEsol, relaxed in VASP, given its energies by single points in our DFT code, corrected for its size, and set against HSE06's band edges, with the 4f electrons of Tb held in the core, as many as Tb³⁺ has", "program": "VASP 6.6.1 for the supercells' structures, with our DFT code for their energies, our DFT code for the band edges and the permittivity, and pydefect 0.10.1 for the correction", "known_error": "This sort of defect wasn't checked systematically, but donors' levels deeper than 0.1 eV were 0.4 eV from measured ones on average, and anion vacancies' 0.6 eV; any level at which the 4f shell of Tb gains or loses an electron is missing, and so is any charge that needs one; formation energies were 0.5 eV off for Schottky and Frenkel pairs, nearly all in halides, and a like calculation of neutral oxygen vacancies was 0.8 eV off. All those tests but the oxygen vacancies' had VASP's energies for the supercells, and not our DFT code's. The cells weren't relaxed again in our DFT code, which would usually change the energies only slightly."}, "notes": ["The 4f electrons of Tb are held in the core, so any band edge, level or trapping that they would bring is left out.", "O₂ is taken as no richer than at 1000 K and 1 bar, and all else is at 0 K.", "An electron that might trap itself beside it wasn't sought. Only the nearest neighbours are listed, so longer bonds may be left out. HSE06 often makes so wide a gap too narrow, by a few tenths of an eV or, in the widest, by over 2 eV, so levels may lie further from one edge or both than is given, and one just inside the true gap may be missed. The edges' error also passes into the formation energies of charged states, and of those with a shallow or localised carrier.", "The remaining notes are on the crystal's structure and ground state.", "The gap of an oxide of Zn, Cd, In or tetravalent Sn in r²SCAN is often half the real one."], "caution": "Some of these results are doubtful; see the notes after them.", "structure": {"origin_choice": 2, "cell": {"a": 8.925}, "sites": [["Zn", "8a", 0.125, 0.125, 0.125], ["In", "16d", 0.5, 0.5, 0.5], ["O", "32e", 0.256, 0.256, 0.256]], "relaxed_in": "r²SCAN", "starting_structure": "a calculated one from the Materials Project"}, "values": {"host_band_gap_eV": 2.95, "stable_charges": [0], "transition_levels": [], "formation_energy_with_fermi_level_at_valence_band_top_eV": {"0": 0.83}, "formation_energy_with_fermi_level_in_mid_gap_eV": 0.83, "growth_for_these_energies": {"favours_the_defect": "most", "chemical_potentials_from_elements_at_0_K_eV": {"Tb": -8.05, "In": -2.98}, "in_equilibrium_with": ["the phases into which the crystal would decompose, in its place", "solid In₂O₃ from the Materials Project", "solid TbInO₃"]}}, "ground_state": {"method": "r²SCAN", "program": "our DFT code", "energy_above_hull_meV_per_atom": 33, "magnetic_order": "none"}, "notes_on_the_results": {"notes": ["Charges from +2 to −2 were calculated, in a supercell of 84 atoms whose images lie 10.9 Å apart. There, at one mean-value k-point, away from Γ, VASP relaxed 13 defect structures with PBEsol, and then, with r²SCAN, the best at each charge that the defect held. A relaxation stops, often at its first step in the second functional, once it is predicted to gain under 4 meV more in the first or 8 meV in the second, and that gain is counted. One that runs out of steps may have up to 50 meV left. The size correction (after Kumagai and Oba) uses a static permittivity of 10.5.", "Aligned by the mean electrostatic potential, HSE06's valence-band top lies 0.77 eV below r²SCAN's, and its conduction-band bottom 0.25 eV above r²SCAN's, whose gap is 1.93 eV with the supercell's settings. Unless it is said below, a deep level stays put while those edges move, so its depth changes by that edge's shift.", "The formation energies and levels are from single points in our DFT code with r²SCAN, at the same k-point, on the structures that VASP relaxed: the perfect cell's and the defect's at charges of +2 and 0, and also as the trapped hole distorts it. The elements' energies are our DFT code's too, as the chemical potentials are. The structures, the spins, the orbitals that decide which states count and the relaxation that follows a capture are VASP's. So are r²SCAN's own gap and band edges above, and the energy by which the perfect crystal traps a carrier, which therefore compares only roughly with the energies here. Our DFT code holds the 4f electrons of Tb in the core too, with an f projector that was set by agreement with VASP.", "At a charge of 0, it has 6 O at 2.27 Å, where In had 6 O at 2.18 Å. At a charge of +1 the defect has the localised hole. 44% of its orbital is on one O, with 12% on another O nearby. The first O's bond to Zn, of 2.01 Å, lengthens by 0.05 Å, its 2 bonds to In, of 2.19 Å, lengthen by 0.08 Å, and its bond to Tb, of 2.27 Å, lengthens by 0.10 Å.", "The competing phases have Tb only as trivalent, so a real phase with another valence could raise the defect's least cost. These energies put the crystal 33 meV per atom above its competing phases of other formulas, so it is taken as level with them, which narrows the chemical potentials' range or fixes them.", "The following capture's numbers are only for information, and aren't settled, since the energy of one of its two charges isn't. At a charge of +1 the defect can capture an electron from the conduction-band bottom, which frees 2.75 eV. The atoms then move, by 1.8 amu^½ Å in mass-weighted distance, and give 0.60 eV to phonons, so the emission peaks at 2.15 eV. Of that relaxation, 0.24 eV is the correction for the cell's size, mostly for the ions' polarisation beyond it. The motion and its forces are only those within the cell. By the forces that set off that motion, the phonons' mean energy is 49 meV, and so the Huang–Rhys factor is 12. That makes the band 0.40 eV wide at half its height in the cold, and 0.47 eV at 300 K. The two states' parabolas cross 1.9 eV up, which is the classical barrier to capture without light. Any error in HSE06's gap passes into these energies.", "A hole traps itself beside it by 0.21 eV, and in the perfect crystal by perhaps 0.20 eV, both by VASP, so the defect hardly binds it, and the energy and levels at a charge of +1 aren't counted.", "These numbers aren't settled, and are only for information. With the Fermi level at the valence-band top, the formation energy came out at 1.90 eV at a charge of +2 and 0.62 eV at +1. A localised carrier's energy is from an orbital of the distorted cell without it, and moves with its band edge from r²SCAN to HSE06. Counted from the valence-band top, the runs put the level (+1/0) at 0.20 eV.", "The remaining notes are on the crystal's structure and ground state.", "Learned potentials relaxed some other structures of this formula and put them higher, and DFT didn't calculate them, so one may still be lower."]}, "run_times": {"this_property": ["Our DFT code, r²SCAN single point, 2 runs: 4 s (14 atoms, 4×4×4 k-mesh) and 23 s (84 atoms, 1 k-point) on 4 vCPUs (Intel Xeon).", "Our DFT code, r²SCAN single point, 3 runs (84 atoms, 1 k-point): from 21 s (charged cell) to 25 s on 16 vCPUs (Intel Xeon), summing to 68 s.", "Our DFT code, HSE06 single point (14 atoms, 4×4×4 k-mesh): 18 s on 16 vCPUs (Intel Xeon).", "Our DFT code, r²SCAN single point with band energies (14 atoms, 5×5×5 k-mesh, bands at 4 k-points): 6 s on 4 vCPUs (Intel Xeon 6975P-C).", "Our DFT code, r²SCAN DFPT Γ-point phonons, permittivity and Born charges with their ground state (14 atoms, 5×5×5 k-mesh, further k-points of its own for the field's response): 2.7 min on 4 vCPUs (AMD EPYC).", "pydefect, finite-size charge corrections, 16 runs: 2 to 4 s each on 4 vCPUs, summing to 41 s.", "Our DFT code, r²SCAN single point with band energies (14 atoms, 5×5×5 k-mesh, bands at 16 k-points): 11 s on 4 vCPUs (Intel Xeon).", "Its runs, timed or not, include those on the perfect crystal, and any on an element, but not those behind its hull of competing phases."]}}